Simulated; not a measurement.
{"formula": "C20H12CuN2O4", "space_group": "P2_1/c", "property": "effective masses", "method": {"name": "r²SCAN+rVV10 without spin–orbit coupling or phonons, as the bare bands' conductivity masses, averaged over each edge's carriers at 300 K", "program": "The DFT code and BoltzTraP2 26.3.1"}, "notes": ["The layers lie in the bc plane.", "A carrier's mass is the harmonic mean over directions.", "The distance to the next band is the least at one k-point, among the states within 0.1 eV of the edge.", "The moments are held in their order, which a real crystal may have lost at 300 K. Another order, even of nearly the same energy, can halve or double a heavy mass.", "Values are capped at 50 mₑ. A heavier mass is only rough, and the interpolation's noise can make it far too light.", "Coordinates of k are in the reciprocal axes of the conventional cell.", "The remaining notes are on the crystal's structure and ground state.", "r²SCAN binds monovalent Cu in oxides too weakly against divalent Cu and the metal, by about 0.1 eV for each Cu atom in our test against measurement. So it makes Cu₂O unstable against CuO and Cu, though the real one is stable.", "Without a U, the gap in r²SCAN+rVV10 of a compound with moments on an open d shell can be several times too narrow.", "r²SCAN+rVV10 can choose the wrong magnetic order, or give one to a crystal that really has none."], "caution": "Some of these results are doubtful; see the notes after them.", "structure": {"cell": {"a": 5.475, "b": 10.7, "c": 14.631, "beta": 92.49}, "sites": [["N", "4e", 0.0082, 0.1481, 0.917], ["H", "4e", 0.1277, 0.0853, 0.2468], ["H", "4e", 0.3078, 0.2098, 0.9926], ["H", "4e", 0.3351, 0.0355, 0.7472], ["H", "4e", 0.388, 0.5162, 0.6163], ["H", "4e", 0.3798, 0.1072, 0.391], ["H", "4e", 0.4219, 0.1905, 0.6262], ["Cu", "2a", 0, 0, 0], ["C", "4e", 0.1006, 0.744, 0.2254], ["C", "4e", 0.0915, 0.1587, 0.295], ["C", "4e", 0.1456, 0.6625, 0.6586], ["C", "4e", 0.1893, 0.2279, 0.9328], ["C", "4e", 0.2157, 0.6527, 0.3852], ["C", "4e", 0.2314, 0.1713, 0.3743], ["C", "4e", 0.2572, 0.7389, 0.306], ["C", "4e", 0.3511, 0.5838, 0.669], ["C", "4e", 0.4564, 0.6823, 0.8138], ["C", "4e", 0.5044, 0.5948, 0.7454], ["O", "4e", -0.0026, 0.6118, 0.3936], ["O", "4e", 0.3884, 0.6265, 0.4396]], "relaxed_in": "r²SCAN+rVV10", "starting_structure": "a measured one from the Crystallography Open Database"}, "values": {"electron_mass_mₑ": "over 50", "electron_masses_by_direction_mₑ": {"along a": "over 50", "along b": "over 50", "normal to the ab plane": "over 50"}, "electron_mass_within_layers_mₑ": "over 50", "electron_density_of_states_mass_mₑ": 15, "effective_density_of_conduction_states_at_300_K_per_cm3": 1.5e+21, "conduction_bottom_at": "zone-boundary point k = (0, 0, 0.5)", "distance_to_the_next_conduction_band_of_its_spin_eV": 0.18, "hole_mass_mₑ": "over 50", "hole_masses_by_direction_mₑ": {"along a": 27, "normal to the ab plane": "over 50", "along b": "over 50"}, "hole_mass_within_layers_mₑ": "over 50", "hole_density_of_states_mass_mₑ": 11, "effective_density_of_valence_states_at_300_K_per_cm3": 9.8e+20, "valence_top_at": "zone-boundary point k = (0.5, 0.5, 0)", "distance_to_the_next_valence_band_of_its_spin_eV": 0.49}, "ground_state": {"method": "r²SCAN+rVV10", "program": "dft", "energy_above_hull_meV_per_atom": 228, "magnetic_order": "antiferromagnetic", "kind_of_order_is_decided_in_this_method": false}, "notes_on_the_results": {"notes": ["Electrons, whose edge lies at the zone-boundary point k = (0, 0, 0.5): 150 mₑ along a, 420 along b and 1900 normal to the ab plane, with a harmonic mean of 310. Within the layers the mass runs from 420 mₑ along b to 1800 along c, with a harmonic mean of 680. Their density-of-states mass, with all bands and valleys, is 15.2 mₑ. At the edge's own wavevector, the next band of its spin lies 0.68 eV higher. Among the states within 0.1 eV of the edge, that vertical distance falls to about 0.18 eV.", "Holes, whose edge lies at the zone-boundary point k = (0.5, 0.5, 0): 27.3 mₑ along a, 250 normal to the ab plane and 650 along b, with a harmonic mean of 71. Within the layers the mass runs from 240 mₑ along c to 650 along b, with a harmonic mean of 350. Their density-of-states mass, with all bands and valleys, is 11.5 mₑ. At the edge's own wavevector, the next band of its spin lies 0.60 eV lower. Among the states within 0.1 eV of the edge, that vertical distance falls to about 0.49 eV.", "HSE06 puts the conduction bottom at zone-boundary point k = (0.5, 0, 0), so the electrons' masses may differ from these.", "HSE06 puts the valence top at zone-boundary point k = (0.5, 0, 0), so the holes' masses may differ from these.", "The gap of these bands, 1.77 eV, is well under HSE06's, 3.50, but HSE06 can overstate the gaps of such compounds, so either may be the nearer.", "The remaining notes are on the crystal's structure and ground state.", "The magnetic order is undecided, since the lowest states are too close to rank with confidence.", "The gap depends on the order: in r²SCAN+rVV10 and on the same k-points, another state, with a net moment of 1.0 μB per formula unit, has a gap that is 0.14 eV narrower."], "on_the_method": {"known_error": "We have no test on magnets or on bands as narrow as its electrons' and holes', whose masses depend strongly on the functional, and whose real carriers often hop as small polarons."}}, "run_times": {"this_property": ["r²SCAN+rVV10 single point with band energies, 4 runs (78 atoms, 48 k-points, spin-polarised): from 86 s (bands at 115 k-points) to 5.2 min (bands at 320 k-points) on 16 vCPUs, summing to 13 min.", "BoltzTraP2, band interpolation and Boltzmann transport (78 atoms, 12 bands, 112 irreducible k-points): 4 s on 4 vCPUs (AMD EPYC).", "Together these used 3.5 vCPU-hours."]}}